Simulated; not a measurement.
{"formula": "BaMn2(PO4)2", "space_group": "R-3", "property": "relaxed structure and formation energy", "method": {"name": "r²SCAN+U (U = 1.7 eV on Mn)", "program": "dft", "known_error": "On oxides and halides with a U in our tests, it missed measured formation enthalpies by 0.03 eV per atom and volumes by 1% on average. Its competing phases and elements may have used any of our builds. Put on one zero, their energies agreed within 0.13 meV per atom in nine of ten, but about one magnetic run in fifty ended in another state."}, "notes": ["A learned potential took the relaxation's first steps, and DFT finished it. No distortion of lower symmetry was looked for, except any that an order of spins or orbitals brings, so the crystal may be unstable against one.", "The hull is built from a list of measured and predicted phases of these elements, in the same method. Most of those were relaxed by a learned potential and then loosely by DFT, which in a few left the potential's cell as it was.", "The energies of the metals with a U, and of O₂, F₂ and Cl₂, each have a shift that is fitted to measured formation enthalpies.", "A label such as O1 counts that element's sites, in the structure's order.", "The formation energy is relative to bcc Ba, Mn's fitted energy, black P (measured enthalpies usually start from red P or else from white P, which lies higher) and O₂'s fitted energy.", "In our tests on oxides of divalent Mn or Ni, the gap in r²SCAN with a U was mostly too narrow, by up to 1.8 eV.", "r²SCAN+U can choose the wrong magnetic order, or give one to a crystal that really has none."], "values": {"formation_energy_eV_per_atom": -2.709, "energy_above_hull_meV_per_atom": 0, "band_gap_eV": 4.65, "gap_is_direct": false, "least_direct_gap_eV": 4.81, "density_g_per_cm3": 4.41, "volume_Å3_per_atom": 12.67, "magnetic_order": "antiferromagnetic", "kind_of_order_is_decided_in_this_method": true, "net_moment_μB_per_formula_unit": 0.0, "dimensions_of_bonding": 3, "is_polar": false, "nearest_neighbours_Å": {"P–O": 1.51, "Mn–O": 2.14, "Ba–O": 2.92}, "neighbours": {"Ba": "12 O (6 at 2.92 and 6 at 3.08 Å) [distorted BaO₁₂ cuboctahedron]", "Mn": "6 O (3 at 2.14 and 3 at 2.22 Å) and 3 Mn at 2.89 Å [MnO₆ octahedron, angles 83 to 97°]", "P": "4 O (1 at 1.51 and 3 at 1.56 Å)", "O1": "1 P at 1.51 Å and 3 Ba at 2.92 Å", "O2": "1 P at 1.56 Å, 2 Mn at 2.14 and 2.22 Å and 1 Ba at 3.08 Å"}, "shortest_distances_of_other_pairs_Å": {"Ba–Mn": 4.0}, "lowest_mixture_of_other_formulas": [{"formula": "Mn3(PO4)2", "space_group": "P2_1/c", "share_of_atoms": 0.5, "formation_energy_eV_per_atom": -2.431, "structure_is_from": "the Materials Project"}, {"formula": "Ba2Mn(PO4)2", "space_group": "P2_1/c", "share_of_atoms": 0.5, "formation_energy_eV_per_atom": -2.975, "structure_is_from": "the Materials Project"}], "energy_above_that_mixture_meV_per_atom": -6}, "structure": {"cell": {"a": 4.981, "c": 22.998}, "sites": [["Ba", "3a", 0, 0, 0], ["Mn", "6c", 0, 0, 0.1739], ["P", "6c", 0, 0, 0.4222], ["O", "6c", 0, 0, 0.3565], ["O", "18f", 0.0207, 0.3045, 0.555]], "relaxed_in": "r²SCAN+U (U = 1.7 eV on Mn)", "before_relaxation": {"source": "a calculated one, made by putting other elements into a structure from the Materials Project or the Crystallography Open Database and relaxing it with the learned potential PET-OMat", "space_group": "R-3", "cell": {"a": 5.049, "c": 23.492}, "sites": [["Ba", "3a", 0, 0, 0], ["Mn", "6c", 0, 0, 0.1745], ["P", "6c", 0, 0, 0.4233], ["O", "6c", 0, 0, 0.3583], ["O", "18f", 0.0219, 0.3043, 0.5544]]}}, "notes_on_the_results": {"notes": ["Through its 12 O, Ba shares faces with 2 Mn, edges with 6 Ba and 6 P, and corners with 6 Mn. Through its 6 O, Mn shares a face with 1 Ba, edges with 3 Mn, and corners with 3 Ba and 6 P. Through its 4 O, P shares edges with 3 Ba, and corners with 6 Mn.", "Another structure of this formula, one from OQMD in space group C2, lies 8 meV per atom above the crystal.", "The relaxed crystal is itself among the listed phases, one from our own calculations.", "Occupations of the d shells' natural orbitals, out of 1 for each spin, with U = 1.7 eV on Mn: Mn, majority 1.00, 0.99 × 4 and minority 0.09 × 2, 0.03 × 3.", "The band gap is indirect, from a point near k = (0.65, −0.33, 0.1) to Γ. The least direct gap lies at Γ. Here k is in the reciprocal axes of the conventional cell."]}, "run_times": {"relaxation_and_ground_state": ["r²SCAN+U single point, 9 runs (spin-polarised): from 8 s (13 atoms, 32 k-points, light settings) to 18 s (26 atoms, 16 k-points, light settings) on 4 vCPUs (AMD EPYC), summing to 1.8 min.", "r²SCAN+U single point, 2 runs (13 atoms, 256 k-points, spin-polarised): 10 to 13 s each on 16 vCPUs (AMD EPYC).", "r²SCAN+U relaxation, 2 runs (13 atoms, 64 k-points, spin-polarised): 5 s (6 steps) and 12 s (7 steps) on 16 vCPUs (AMD EPYC).", "r²SCAN+U single point with band energies, 2 runs (13 atoms, 256 k-points, spin-polarised): 14 s (bands at 22 k-points) and 16 s (bands at 79 k-points) on 16 vCPUs (AMD EPYC).", "Together these used 26 vCPU-minutes."]}}